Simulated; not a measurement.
{"formula": "Rb2NiPt2S4", "space_group": "Fmmm", "property": "refractive index and optical absorption", "method": {"name": "r²SCAN+rVV10 by independent particles, moved to HSE06's gap, without excitons, local fields, phonons or spin–orbit coupling", "program": "dft"}, "notes": ["The onsets share the error of HSE06's gap. In our tests on eight compounds of Cr, Fe, Co or Ni without moments, HSE06's gap was always wider than the measured one, by 0.5 to 2.3 eV, about as much as it lay above plain r²SCAN's.", "Coordinates of k are in the reciprocal axes of the conventional cell."], "caution": "Some of these results are doubtful; see the notes after them.", "values": {"refractive_index_at_long_wavelengths": 2.45, "electronic_permittivity": 5.98, "refractive_index_at_589_nm": 2.76, "refractive_index_at_589_nm_by_polarisation": {"along a": 2.71, "along b": 2.63, "along c": 2.94}, "birefringence_at_long_wavelengths": 0.147, "birefringence_at_589_nm": 0.303, "abbe_number": null, "onset_of_direct_absorption_at_1_per_μm_eV": 2.12, "onset_above_band_gap_eV": 0.1, "onset_of_direct_absorption_at_10_per_μm_eV": 3.32, "direct_absorption_at_589_nm_per_μm": 0, "efficiency_of_an_ideal_solar_cell_0.5_μm_thick_by_direct_absorption_percent": 18.3}, "structure": {"cell": {"a": 6.434, "b": 10.072, "c": 13.169}, "sites": [["Rb", "8i", 0, 0, 0.3435], ["Ni", "4a", 0, 0, 0], ["Pt", "8e", 0.25, 0.25, 0], ["S", "16m", 0, 0.1638, 0.1121]], "relaxed_in": "r²SCAN+rVV10", "starting_structure": "a calculated one from the Open Quantum Materials Database"}, "ground_state": {"method": "r²SCAN+rVV10", "program": "dft", "energy_above_hull_meV_per_atom": 4, "magnetic_order": "none"}, "notes_on_the_results": {"notes": ["The shift to HSE06's gap, of 1.14 eV, is probably set by d or f levels. It would then be false for the other transitions, and this spectrum far from the real one.", "Every transition is moved up by 1.14 eV, which makes the least direct gap 2.12 eV, as in HSE06. The band gap in HSE06 is 2.02 eV, and without phonons nothing is absorbed between the two.", "The transition across r²SCAN+rVV10's least direct gap, at the zone-boundary point k = (0, 1, 1), is weak: its Kane energy 2|p|²/m is 0.35 eV, as a mean over polarisations (0.00 along a, 0.00 along b and 1.0 along c). The first transition at that point whose mean Kane energy is 1 eV or more lies 1.36 eV higher.", "Some polarisation reaches 1 per μm at 2.12 eV, and at 3.11 eV all of them do, a spread of 1.00 eV. By axis, it is first reached at 3.11 eV along a, 2.45 eV along b and 2.12 eV along c.", "Up to 9 eV, the mean ε₂, smoothed by 0.1 eV, has 5 peaks, of which the lowest in energy and the most prominent are 0.88 at 2.4 eV, 8.7 at 4.5 eV, 5.8 at 6.7 eV and 5.1 at 8.5 eV.", "The mean index rises by 0.0800 from 656 to 486 nm, for an Abbe number of 22.1, which doesn't count, since the crystal absorbs at or near those wavelengths.", "Sunlight (AM1.5G) offers 14.2 mA/cm² above the band gap of 2.02 eV, of which a film 500 nm thick on a mirror, with no reflection at its front, absorbs 11.6 by direct transitions. With only the radiative loss of a perfect absorber with that gap, a film's efficiency would be 18.3%. That is as uncertain as the absorption near the edge.", "The shift exceeds the gap that it corrects, so the strength of the absorption near the edge is uncertain. If p, d or f levels of Pt form a band edge, spin–orbit coupling mixes them, which can brighten a weak or forbidden transition, though not one that parity forbids, and can shrink the spread between polarisations.", "Spin–orbit coupling, which is left out, narrows the least direct gap by 0.05 eV, and may move the onsets by as much. The absorption at 589 nm could then be much stronger.", "The remaining notes are on the crystal's structure and ground state.", "At its size, the gap in r²SCAN+rVV10 is typically 20 to 40% too narrow, by our tests, and can be under half the real one."], "on_the_method": {"known_error": "In our test on pyrite, in which so large a shift was set by d levels, this method put the edge of absorption over 1 eV too high."}}, "run_times": {"this_property": ["HSE06 single point with band energies (9 atoms, 84 k-points, bands at 4 k-points): 19 s on 16 vCPUs (Intel Xeon).", "r²SCAN+rVV10 single point with independent-particle optics (9 atoms, 189 k-points, 103 bands, k·p interpolation between the k-points): 88 s on 4 vCPUs (Intel Xeon).", "r²SCAN+rVV10 single point with independent-particle optics (9 atoms, 189 k-points, 1 k-point for the optics, 29 empty bands): 38 s on 4 vCPUs (Intel Xeon).", "Together these used 13 vCPU-minutes."]}}